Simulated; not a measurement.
{"formula": "Rb2Er2TeS6", "space_group": "C2/m", "property": "relaxed structure and formation energy", "method": {"name": "r²SCAN+rVV10", "program": "our DFT code"}, "notes": ["A learned potential took the relaxation's first steps, and DFT finished it. No distortion of lower symmetry was looked for, except any that an order of spins or orbitals brings, so the crystal may be unstable against one.", "The hull is built from a list of measured and predicted phases of these elements, in the same method. Most of those were relaxed by a learned potential and then loosely by DFT, which in a few left the potential's cell as it was.", "A label such as S1 counts that element's sites, in the structure's order.", "Our list of phases has no other structure of this formula, so none was compared.", "Er is calculated as trivalent, with its 4f electrons held in the core, so their moment and levels are left out. Its PAW file is pslibrary's, regenerated with an added f projector that was set by agreement with VASP.", "Holding 4f in the core leaves false steps in formation energy from one lanthanide to the next. The energy above the hull mostly cancels these steps. A frozen 4f shell overstates the lanthanides' contraction. In our r²SCAN tests against measured cells, insulators' volumes were typically 2% too large with Pr or Nd and 1 to 2% too small with Dy to Tm, against 0.5% too large with Y, La or Lu.", "The gap in r²SCAN+rVV10 is usually too narrow, but the 4f levels that are left out, above all Pr's and Tb's, can really lie inside a wide gap, and make the real one narrower still.", "The calculation leaves out spin–orbit coupling, which may narrow its gap."], "values": {"formation_energy_eV_per_atom": -1.576, "energy_above_hull_meV_per_atom": 13, "band_gap_eV": 2.7, "gap_is_direct": false, "least_direct_gap_eV": 2.72, "density_g_per_cm3": 4.41, "volume_Å3_per_atom": 28.29, "magnetic_order_without_4f_moments": "none", "dimensions_of_bonding": 3, "is_polar": false, "nearest_neighbours_Å": {"Te–S": 2.67, "Er–S": 2.71, "Rb–S": 3.31}, "neighbours": {"Rb": "6 S (4 at 3.31 and 2 at 3.32 Å)", "Er": "6 S (2 at 2.71 and 4 at 2.72 Å) [ErS₆ octahedron, angles 85 to 94°]", "Te": "6 S at 2.67 Å [TeS₆ octahedron]", "S1": "1 Te at 2.67 Å, 2 Er at 2.71 Å and 2 Rb at 3.31 Å", "S2": "1 Te at 2.67 Å, 2 Er at 2.72 Å and 2 Rb at 3.31 and 3.32 Å"}, "shortest_distances_of_other_pairs_Å": {"Rb–Rb": 3.91, "Er–Er": 3.92}, "lowest_mixture_of_other_formulas": [{"formula": "Rb3Er7S12", "space_group": "Pmn2_1", "share_of_atoms": 0.571, "formation_energy_eV_per_atom": -2.299, "structure_is_from": "the Materials Project"}, {"formula": "RbTeS3", "space_group": "P2_1/c", "share_of_atoms": 0.26, "formation_energy_eV_per_atom": -0.53, "structure_is_by_analogy": true}, {"formula": "Rb2TeS3", "space_group": "P2_1/c", "share_of_atoms": 0.156, "formation_energy_eV_per_atom": -0.882, "structure_is_by_analogy": true}, {"formula": "Te", "share_of_atoms": 0.013}], "energy_above_that_mixture_meV_per_atom": 13}, "structure": {"cell": {"a": 6.812, "b": 11.761, "c": 8.097, "beta": 106.42}, "sites": [["Rb", "4g", 0, 0.1681, 0], ["Er", "4h", 0, 0.3334, 0.5], ["Te", "2c", 0, 0, 0.5], ["S", "4i", 0.2644, 0, 0.3111], ["S", "8j", 0.2278, 0.164, 0.6887]], "relaxed_in": "r²SCAN+rVV10", "before_relaxation": {"source": "a calculated one from the Alexandria database", "space_group": "C2/m", "cell": {"a": 6.89, "b": 11.889, "c": 8.21, "beta": 106.24}, "sites": [["Rb", "4g", 0, 0.1675, 0], ["Er", "4h", 0, 0.3334, 0.5], ["Te", "2c", 0, 0, 0.5], ["S", "4i", 0.265, 0, 0.3138], ["S", "8j", 0.226, 0.1642, 0.6859]]}}, "notes_on_the_results": {"notes": ["Through its 6 S, Er shares edges with 3 Er and 3 Te. Through its 6 S, Te shares edges with 6 Er. That count leaves out Rb.", "The formation energy is relative to bcc Rb, hcp Er (taken without spin, though weak 5d moments would lower that metal by about 20 meV per atom in r²SCAN with 4f frozen), trigonal Te and orthorhombic S₈.", "No moments survive from a start with parallel spins.", "The band gap is indirect, from a point near k = (0, 0.44, 0) to the zone-boundary point k = (0, 1, 0.5). The least direct gap lies at a point near k = (0.08, 0.41, −0.02). Here k is in the reciprocal axes of the conventional cell.", "A further run with spin–orbit coupling gave no result, since in it the electrons did not reach self-consistency."], "on_the_method": {"known_error": "On compounds with a large volume per atom in our tests, it missed measured formation enthalpies by 0.06 eV per atom and volumes by 1.7% on average. Its competing phases and elements may have used any of our builds. Put on one zero, their energies agreed within 0.13 meV per atom in nine of ten, but about one magnetic run in fifty ended in another state."}}, "run_times": {"relaxation_and_ground_state": ["The learned potential PET-OMat, first guess at the structure, which DFT may not use (11 atoms): 7 s on 4 vCPUs (AMD EPYC).", "Our DFT code, r²SCAN+rVV10 single point (11 atoms, 30 k-points, spin-polarised): 19 s on 4 vCPUs (Intel Xeon).", "Our DFT code, r²SCAN+rVV10 single point (11 atoms, 180 k-points): 15 s on 16 vCPUs (Intel Xeon).", "Our DFT code, r²SCAN+rVV10 relaxation (11 atoms, 30 k-points, 5 steps): 13 s on 16 vCPUs (Intel Xeon).", "Our DFT code, r²SCAN+rVV10 single point with band energies, 2 runs (11 atoms, 30 k-points): 12 s (bands at 77 k-points) and 13 s (bands at 51 k-points) on 16 vCPUs (Intel Xeon).", "Our DFT code, r²SCAN+rVV10 single point with band energies, 2 runs (11 atoms, 30 k-points): 17 s (bands at 5 k-points) and 23 s (bands at 34 k-points) on 4 vCPUs (Intel Xeon)."]}}